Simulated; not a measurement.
{"formula": "Ni2Pt2Cu", "space_group": "Immm", "property": "magnetic moments under pressure", "method": {"name": "r²SCAN, from cells of slightly less and more volume with the shape and atoms relaxed, at 0 K", "program": "dft", "known_error": "In our tests of r²SCAN on three strongly magnetic metals, the net moment's fall with pressure was within 12% of the measured one in two of them, but three times too small in YFe₂, and in 29 crystals whose d ln m/d ln V was 1 or more, another meta-GGA found no magnetic order in half, and typically differed by a factor of two in the rest."}, "notes": ["The values leave out spin–orbit coupling.", "The remaining notes are on the crystal's structure and ground state.", "r²SCAN can give a metal moments that are too large, or that the real one lacks, and can choose the wrong order."], "structure": {"cell": {"a": 2.717, "b": 3.535, "c": 13.323}, "sites": [["Ni", "4i", 0, 0, 0.2044], ["Pt", "4i", 0, 0, 0.3953], ["Cu", "2a", 0, 0, 0]], "relaxed_in": "r²SCAN", "starting_structure": "a calculated one from the Alexandria database"}, "values": {"log_moment_slope_with_log_volume": 1.0, "hydrostatic_bulk_modulus_GPa": 218}, "ground_state": {"method": "r²SCAN", "program": "dft", "energy_above_hull_meV_per_atom": 30, "magnetic_order": "ferromagnetic"}, "notes_on_the_results": {"notes": ["With 2% less and more volume (steps of 0.02 in ln V), and the shape and atoms relaxed, in the same magnetic order, the pressure changes by +4.58 and −4.13 GPa, which is a bulk modulus of 218 GPa. Each 1% of volume changes a by 0.28%, b by 0.48% and c by 0.24%.", "The integral of the spin density's size, which is 0.52 μB per atom, changes by −2.07% when squeezed and by +1.91% when stretched, so d ln m/d ln V is 1.00. The net moment changes by −0.040 and +0.037 μB per formula unit."]}, "run_times": {"this_property": ["r²SCAN relaxation in a fixed cell, 8 runs (5 atoms, 1,620 k-points, spin-polarised): from 15 s (1 step) to 27 s (4 steps) on 16 vCPUs (AMD EPYC), summing to 2.9 min."]}}